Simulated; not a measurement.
{"formula": "Zr2FePdBi2", "space_group": "I-42d", "property": "orbital make-up of the electronic states", "method": {"name": "r²SCAN, with Löwdin's projections of the states", "program": "our DFT code", "known_error": "In our tests on 61 crystals, our DFT code and VASP agreed within 0.05 eV on a centre and 1 point on a share nine times in ten, but another choice of orbitals often changes a share by 10 to 60% of itself, and typically moves a centre by 0.1 eV, or by 0.3 for an early metal's d and 0.7 for a metal's p."}, "notes": ["Our DFT code projects the states on free atoms' orbitals, made orthogonal by Löwdin's method, and our own script averages over energy, so counts and shares are approximate.", "A shell's centre is the mean energy of the middle 80% of its filled states, over all its element's atoms, and its marks are the means around their 10% and 90% points. Its count includes its share of the bonds, so a formally empty shell has one too.", "Energies are from the valence-band top, and states are counted down to −12 eV, or −17 for Zr 4d, Bi 6s and Bi 6p. A shell may have gaps between its marks, so its centre is a mean and needn't be a level. Weight in a distant band can pull a mark far out, and the centre too.", "The shares of the highest filled and the lowest empty state are means over any states that are degenerate with them. Those within 0.3 eV can differ, since a flatter band nearby can outweigh that state.", "The rest of the states lies in shells that aren't named, such as most elements' outer s, or in no orbital, as between the atoms. Most metals' empty p shells aren't projected on, so their neighbours' counts and shares take in part of that weight.", "These states are calculated without spin–orbit coupling, which would split Bi 6p.", "The remaining notes are on the crystal's structure and ground state.", "r²SCAN puts the magnetic metals Cr, Fe and Co too low in energy beside many of their compounds, so one that has been made can seem unstable, most of all where that element is among its competing phases."], "caution": "The crystal's structure or ground state is in some doubt; see the notes after the results.", "structure": {"cell": {"a": 6.357, "c": 12.594}, "sites": [["Zr", "8d", 0.2371, 0.25, 0.125], ["Fe", "4a", 0, 0, 0], ["Pd", "4b", 0, 0, 0.5], ["Bi", "8d", 0.7626, 0.25, 0.125]], "relaxed_in": "r²SCAN", "starting_structure": "a calculated one from the Open Quantum Materials Database"}, "values": {"filled_shells": {"Zr 4d": {"electrons_per_atom": 3.1, "centre_eV": -1.99, "lower_mark_eV": -5.6, "upper_mark_eV": -0.4}, "Fe 3d": {"electrons_per_atom": 7.1, "centre_eV": -0.94, "lower_mark_eV": -2.4, "upper_mark_eV": -0.3}, "Pd 4d": {"electrons_per_atom": 9.2, "centre_eV": -4.03, "lower_mark_eV": -5.0, "upper_mark_eV": -2.4}, "Bi 6s": {"electrons_per_atom": 1.6, "centre_eV": -11.58, "lower_mark_eV": -12.0, "upper_mark_eV": -9.0}, "Bi 6p": {"electrons_per_atom": 3.6, "centre_eV": -3.36, "lower_mark_eV": -5.2, "upper_mark_eV": -1.3}}, "shares_within_0.3_eV_of_the_valence_band_top_percent": {"Fe 3d": 61, "Zr 4d": 22, "Bi 6p": 9, "Pd 4d": 1, "the rest": 7}, "shares_within_0.3_eV_of_the_conduction_band_bottom_percent": {"Zr 4d": 46, "Fe 3d": 30, "Bi 6p": 11, "Pd 4d": 8, "Bi 6s": 1, "the rest": 4}, "shares_of_the_highest_filled_state_percent": {"Fe 3d": 71, "Zr 4d": 12, "Bi 6p": 8, "Pd 4d": 2, "Bi 6s": 1, "the rest": 7}, "shares_of_the_lowest_empty_state_percent": {"Zr 4d": 49, "Fe 3d": 24, "Pd 4d": 12, "Bi 6p": 10, "the rest": 4}}, "ground_state": {"method": "r²SCAN", "program": "our DFT code", "energy_above_hull_meV_per_atom": 54, "magnetic_order": "none"}, "notes_on_the_results": {"notes": ["The remaining notes are on the crystal's structure and ground state.", "Spin–orbit coupling narrows the gap in r²SCAN little, if at all. In our tests on such compounds of Pb, Bi or Po, that gap was typically 20 to 30% narrower than HSE06's, which may itself be too wide."]}, "run_times": {"this_property": ["Our DFT code, r²SCAN single point with density of states (12 atoms, 5×5×5 k-mesh, 10×10×10 k-mesh for the density of states): 40 s on 16 vCPUs (AMD EPYC)."]}}